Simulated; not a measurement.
{"property": "binding energies and charge levels of a defect pair", "host": "rutile SnO₂", "formula": "SnO2", "space_group": "P4_2/mnm", "defect": "Nb on a site of Sn next to Zn on a site of Sn", "symbol": "Nb_Sn–Zn_Sn", "method": "The defects' values and the gaps are calculated by DFT, and not measured. The main ones are the hybrid HSE06's, with PBE0's and r²SCAN's beside them where those were obtained. The program is the DFT code, a plane-wave PAW code, at 420 eV, with one mean-value k-point in each supercell. In every functional the cell is held at r²SCAN's lattice, and the host's sites and the distances between them are r²SCAN's. At each charge r²SCAN relaxed many starts in the small cell (sites, bonds made or broken, spins and random moves), and the best of those in the main cell. HSE06 then relaxed the best few at the charges that might be stable, with further starts where a carrier might settle on one atom. PBE0, whose gap is wider, relaxed HSE06's lowest states again. Charged cells have Kumagai and Oba's correction (Phys. Rev. B 89, 195205), by our own code, with the static permittivity. Band edges are the perfect crystal's in the same functional, a hybrid's from a coarse mesh plus r²SCAN's change to a fine one, and they aren't shifted to the measured gap. As a check of the size, r²SCAN's lowest structures were relaxed again in the large cell. There is no spin–orbit coupling, dispersion term or vibrational energy. Each run's spin is collinear and fixed. Open shells with no net spin were tried only on dangling bonds in a covalent crystal, or where some moments had turned over by themselves. Holes on separate anions were mostly tried only with parallel spins, so their net spin is undecided.", "known_error": "Against 60 measured levels of pairs, most of them in Si and none a deep one in an oxide, this method's HSE06 missed by 0.09 eV on average and by at most 0.42, so close levels or spins may be in the wrong order, and 14 of the 60 came out metastable or at or beyond a band's edge. Against 18 measured binding energies HSE06 missed by 0.21 eV on average and by at most 0.74, nearly always binding too strongly. Other functionals' values weren't checked against measurements. Levels in wide-gap oxides and nitrides are probably less sure, since they move with the share of exact exchange. The large cell moved about 95% of r²SCAN's levels and bindings by 0.09 eV or less, though it tends to move a layered host's further. Searching 61 defects again, with three times the random moves, found a lower state in HSE06 for 5 of them, by 0.2 to 0.5 eV, and at 7 of 183 stable charges.", "definitions": "The two parts are nearest neighbours of their kinds of site, and an interstitial lies beside its partner or on an atom beside it. A binding energy is the separate parts' energy less the pair's, so it's positive where they attract. At a fixed charge the parts share it in the cheapest way that their counted states allow, which may leave a hole (h⁺) or an electron (e⁻) to the crystal. At a given Fermi level each has its own stable charge, and electrons come and go at that level. A neutral defect is the lowest of its neutral state and its charged ones with their carriers given to the crystal, at the band's edge or self-trapped. Each charge has the lowest sites, shape and spin that were found for it, so a level may join states on unlike sites. Levels are thermodynamic. Stable charges, structures and unlabelled values are HSE06's. A level at or just beyond an edge is of a localised state, and may lie inside the real gap, above all where HSE06's is too narrow. Another functional's values are for the same charges, from its own valence band, and may lie outside its own gap. They're left out where no such state was obtained in it, or its lowest isn't counted. A state isn't counted if a carrier has over 30% of its weight spread on the far half of the atoms, so shallow, hydrogen-like levels are missing, and such a donor or acceptor shows as charged across the gap. Nor is one in which the host breaks down at an extreme charge, by joining its anions with more holes than the parts bring or by further atoms leaving their sites, though most that have a milder charge's shape do count, as do most pairs with v_O at +2. Such states weren't searched in full. A state's energy is its cell's less the perfect cell's, with its electrons exchanged at the valence band's top and no reservoir for its atoms. Its nearest atoms are in Å from its middle. An atom's moment is the spin in its share of the cell, which can be a neighbour's dangling bond's. A small v is a vacancy.", "notes_with_values_in_HSE06_unless_they_name_another_method": ["Some of these results are doubtful; see the notes after them."], "band_gap_eV": {"HSE06": 2.84, "PBE0": 3.55, "r2SCAN": 1.77}, "binding_energies": {"at_fixed_charge": [{"reaction": "Nb_Sn(+1) + Zn_Sn(0) → Nb_Sn–Zn_Sn(+1)", "binding_eV": {"HSE06": 0.56, "PBE0": 0.57}}, {"reaction": "Nb_Sn(+1) + Zn_Sn(-1) → Nb_Sn–Zn_Sn(0)", "binding_eV": {"HSE06": 1.13, "PBE0": 1.13, "r2SCAN": 0.91, "r2SCAN_in_the_large_cell": 0.9}}, {"reaction": "Nb_Sn(+1) + Zn_Sn(-2) → Nb_Sn–Zn_Sn(-1)", "binding_eV": {"HSE06": 1.47, "PBE0": 1.48, "r2SCAN": 1.43, "r2SCAN_in_the_large_cell": 1.43}}], "by_fermi_level_in_HSE06": [{"fermi_level": "the valence band's top", "reaction": "Nb_Sn(+1) + Zn_Sn(+2) + 2 e⁻ → Nb_Sn–Zn_Sn(+1)", "doubt": "Undecided, since in HSE06 it would move by -1.6 eV with the rearranged states that aren't counted.", "binding_eV": {"HSE06": 0.06}}, {"fermi_level": "mid-gap", "reaction": "Nb_Sn(+1) + Zn_Sn(-2) → Nb_Sn–Zn_Sn(-1)", "binding_eV": {"HSE06": 1.47}}, {"fermi_level": "the conduction band's bottom", "reaction": "Nb_Sn(+1) + Zn_Sn(-2) → Nb_Sn–Zn_Sn(-1)", "binding_eV": {"HSE06": 1.47}}], "between_neutral_defects_in_HSE06": {"binding_eV": {"HSE06": 2.98}, "with_their_carriers_in_the_crystal": ["Nb_Sn(+1)"]}, "further_apart_in_r2SCAN": {"charge": -1, "about": "Some pairings beyond nearest neighbours, on the nearest pair's kinds of site, each relaxed once at its spin, with no search. A negative energy means that it's bound more strongly.", "pairings": [{"sites_apart_Å": 4.76, "energy_above_the_nearest_pair_eV": {"r2SCAN": 0.83}}, {"sites_apart_Å": 4.76, "energy_above_the_nearest_pair_eV": {"r2SCAN": 0.84}}]}}, "stable_charges_in_HSE06": [1, 0, -1], "charge_transition_levels": [{"transition": "(+1/0)", "above_valence_band_eV": {"HSE06": 0.42, "PBE0": 0.81}, "below_conduction_band_in_HSE06_eV": 2.42}, {"transition": "(0/-1)", "above_valence_band_eV": {"HSE06": 0.89, "PBE0": 1.28, "r2SCAN": 0.15, "r2SCAN_in_the_large_cell": 0.14}, "below_conduction_band_in_HSE06_eV": 1.96}], "parts_alone": {"Nb_Sn": {"stable_charges_in_HSE06": [1], "charge_transition_levels": []}, "Zn_Sn": {"stable_charges_in_HSE06": [2, 1, 0, -1, -2], "charge_transition_levels": [{"transition": "(+2/+1)", "above_valence_band_eV": {"HSE06": 0.02, "PBE0": 0.4}, "below_conduction_band_in_HSE06_eV": 2.83}, {"transition": "(+1/0)", "above_valence_band_eV": {"HSE06": 0.49, "PBE0": 0.88, "r2SCAN": -0.19, "r2SCAN_in_the_large_cell": -0.17}, "below_conduction_band_in_HSE06_eV": 2.35}, {"transition": "(0/-1)", "above_valence_band_eV": {"HSE06": 0.98, "PBE0": 1.38, "r2SCAN": 0.19, "r2SCAN_in_the_large_cell": 0.17}, "below_conduction_band_in_HSE06_eV": 1.86}, {"transition": "(-1/-2)", "above_valence_band_eV": {"HSE06": 1.23, "PBE0": 1.62, "r2SCAN": 0.67, "r2SCAN_in_the_large_cell": 0.68}, "below_conduction_band_in_HSE06_eV": 1.61}]}}, "states": [{"method": "HSE06", "charge": 2, "stable_for_fermi_levels_eV": null, "net_spin_μB": 3, "structure": "One Nb lies on a 6-fold site of Sn, with 6 O at 1.84 to 2.10 Å. One Zn lies 0.33 Å from a 6-fold site of Sn, with 6 O at 1.94 to 2.46 Å. Those two atoms are 3.11 Å apart. Its largest moments, in μB, are 0.94 on O, 0.91 on O and 0.91 on O.", "energy_eV": {"HSE06": 4182.697}, "of_which_Kumagai_Oba_correction_eV": 0.38}, {"method": "HSE06", "charge": 1, "stable_for_fermi_levels_eV": [0.0, 0.42], "net_spin_μB": 2, "structure": "One Nb lies on a 6-fold site of Sn, with 6 O at 1.83 to 2.10 Å. One Zn lies 0.39 Å from a 6-fold site of Sn, with 6 O at 1.93 to 2.50 Å. Those two atoms are 3.12 Å apart. Its largest moments, in μB, are 0.93 on O and 0.93 on O.", "energy_eV": {"HSE06": 4182.667}, "of_which_Kumagai_Oba_correction_eV": 0.044, "nearest_atoms": ["Nb -0.05 0.20 -1.55", "Zn 0.05 -0.20 1.55", "O -0.99 1.15 -0.29", "O 0.92 -0.75 -0.21", "O -1.55 -1.28 1.53", "O 0.94 -0.74 3.20", "O -1.46 -1.26 -1.66", "O 1.42 1.63 -1.66", "O -0.94 1.09 -3.20", "O 0.88 -0.71 -3.20", "O 1.35 1.60 1.52", "O -0.97 1.12 3.16"], "next_state_found": {"method": "HSE06", "higher_by_eV": {"HSE06": 0.07}, "net_spin_μB": 2, "structure": "One Nb lies on a 6-fold site of Sn, with 6 O at 1.87 to 2.08 Å. One Zn lies on a 6-fold site of Sn, with 6 O at 2.03 to 2.21 Å. Those two atoms are 2.98 Å apart. Its largest moments, in μB, are 0.91 on O and 0.91 on O."}}, {"method": "HSE06", "charge": 0, "stable_for_fermi_levels_eV": [0.42, 0.89], "net_spin_μB": 1, "structure": "One Nb lies on a 6-fold site of Sn, with 6 O at 1.84 to 2.11 Å. One Zn lies on a 6-fold site of Sn, with 6 O at 2.00 to 2.45 Å. Those two atoms are 3.11 Å apart. Its largest moments, in μB, are 0.92 on O.", "energy_eV": {"HSE06": 4183.087}, "of_which_Kumagai_Oba_correction_eV": 0, "nearest_atoms": ["Nb 0.09 -0.09 -1.55", "Zn -0.09 0.09 1.55", "O 1.04 -1.04 -0.30", "O -0.87 0.87 -0.24", "O -0.87 0.87 3.21", "O -1.35 -1.52 -1.67", "O 1.51 1.35 -1.67", "O 1.53 1.36 1.53", "O -1.34 -1.54 1.53", "O 0.99 -0.99 -3.21", "O -0.82 0.82 -3.21", "O 1.03 -1.03 3.17"], "next_state_found": {"method": "HSE06", "higher_by_eV": {"HSE06": 0.15}, "net_spin_μB": 1, "structure": "One Nb lies on a 6-fold site of Sn, with 6 O at 1.86 to 2.11 Å. One Zn lies on a 6-fold site of Sn, with 6 O at 1.95 to 2.33 Å. Those two atoms are 3.19 Å apart. Its largest moments, in μB, are 0.92 on O."}}, {"method": "HSE06", "charge": -1, "stable_for_fermi_levels_eV": [0.89, 2.84], "net_spin_μB": 0, "structure": "One Nb lies on a 6-fold site of Sn, with 6 O at 1.85 to 2.11 Å. One Zn lies on a 6-fold site of Sn, with 6 O at 2.04 to 2.34 Å. Those two atoms are 3.19 Å apart.", "energy_eV": {"HSE06": 4183.972}, "of_which_Kumagai_Oba_correction_eV": 0.246, "nearest_atoms": ["Nb 0.00 0.00 -1.59", "Zn 0.00 0.00 1.59", "O -0.95 0.95 -0.32", "O 0.95 -0.95 -0.32", "O -1.44 -1.43 -1.73", "O 1.44 1.43 -1.73", "O 0.94 -0.94 3.15", "O -0.94 0.94 3.15", "O 1.45 1.45 1.45", "O -1.45 -1.45 1.45", "O 0.90 -0.91 -3.27", "O -0.90 0.91 -3.27"]}], "search": {"charges_tried": [-3, -2, -1, 0, 1, 2], "r2SCAN_relaxations_in_the_small_cell": 343, "r2SCAN_relaxations_in_the_main_cell": 32, "HSE06_relaxations": 24}, "host_crystal": {"lattice": "relaxed in r²SCAN", "primitive_cell_Å": ["0.0000 0.0000 3.2003", "4.7600 0.0000 0.0000", "0.0000 4.7600 0.0000"], "atoms_Å": ["Sn 0.0000 0.0000 0.0000", "Sn 2.3800 2.3800 1.6002", "O 1.4560 1.4560 0.0000", "O 3.3040 3.3040 0.0000", "O 0.9240 3.8361 1.6002", "O 3.8361 0.9240 1.6002"], "static_permittivity_in_r2SCAN_xx_yy_zz": [11.9, 11.9, 9.6], "supercells": {"small": {"atoms": 72, "nearest_image_Å": 9.6}, "main": {"atoms": 120, "nearest_image_Å": 12.4, "matrix": [[-2, 2, -1], [2, -1, -2], [-2, -2, 1]], "k_point": [0.188, -0.23, 0.25]}, "large": {"atoms": 288, "nearest_image_Å": 16.5}}}, "notes_on_the_results": {"notes_with_values_in_HSE06_unless_they_name_another_method": ["Zn_Sn(+2) has a state in which atoms of the host have joined or left their sites to take the further holes, which isn't counted. It would lie under the less positive charges for a Fermi level below 1.04 eV. The state that is given lies 1.64 eV above it."]}, "run_times": ["search of many r²SCAN relaxations, four at a time, in the small cell, 10 runs (72 atoms): 310 to 2,653 s each on 16 vCPUs (AMD EPYC).", "r²SCAN relaxation, in the main cell, 35 runs: 39 to 372 s each on 8 vCPUs (AMD EPYC, Intel Xeon).", "HSE06 band edges, in the primitive cell (6 atoms): 9 s on 32 vCPUs (AMD EPYC).", "r²SCAN band edges, in the primitive cell, 2 runs (6 atoms): 8 s each on 32 vCPUs (AMD EPYC).", "HSE06 relaxation, in the main cell, 25 runs: 6 to 27 s each on one H100.", "r²SCAN relaxation, in the large cell, 5 runs: 4 to 11 s each on one H100.", "PBE0 relaxation, in the main cell, 5 runs: 5 to 9 s each on one H100.", "PBE0 band edges, in the primitive cell (6 atoms): 8 s on 32 vCPUs (AMD EPYC)."]}